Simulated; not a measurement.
{"material": "Ba(110) on GaN(11−20) (wurtzite structure)", "family": "metal films on ceramics with which they would react", "design": {"metal": "Ba(110)", "substrate": "GaN(11-20)"}, "interface": "Ba(110) on GaN(11−20) (wurtzite structure)", "metal_structure": "bcc", "model": "A clean film on a clean face, at 0 K. It is strained to a common cell with at least six of its atoms to a layer, and never to a smaller one or a multiple of that, even where the two lattices match, so it usually meets the face at many different sites. The work of adhesion is the work to part them, or twice the metal's surface energy if that is less. The contact angle follows from it by the Young–Dupré equation.", "method": "r²SCAN+rVV10 with PAW at 450 eV, in the DFT code. The learned potential PET-MAD searched for the face's reconstruction and the film's placing, and DFT relaxed the lowest that it found, with the ceramic's lower half held and the film's outer layers rigid. There is no dipole correction. Each material's crystal and surface energy, and an insulator's band edges, were calculated once beforehand, and aren't among this design's timed runs.", "check_against_measurements": {"summary": "This method failed its check. On 45 pairs that would react, changes in the work of adhesion were 1.3 J/m² from those of liquid drops, mostly read at second hand, where 0.45 was allowed and predicting none gives 0.94. Under half of the large changes had the right sign. The drops' works were divided by 0.78, for temperature. A real drop lies on the products of its reaction, while this film lies on the unreacted crystal. The angle was not scored, and the height and any barrier are unchecked.", "properties": {}}, "known_limit": "The work to part is the strained film's, while the metal's surface energy is the unstrained one. The contact angle, the cap on the work of adhesion and any interface energy therefore mix the two, and may be biased where the strain changes the film's area by over 5%, as it does in this cell. The size of that bias wasn't calculated.", "caution": "Some of these results are doubtful; see the notes after them.", "work_of_adhesion_J_per_m2": 0.8, "work_to_part_J_per_m2": 1.52, "work_to_part_before_sides_relax_J_per_m2": 2.15, "work_to_part_by_PET_MAD_J_per_m2": 1.33, "given_back_as_sides_relax_J_per_m2": {"film": 0.2, "ceramic": 0.43}, "contact_angle_degrees": 0, "metal_surface_energy_J_per_m2": 0.4, "ceramic_surface_energy_mean_of_both_faces_J_per_m2": 2.18, "first_layer_above_highest_ceramic_atom_angstrom": 2.08, "first_layer_to_nearest_ceramic_atom": {"Ba–Ga": {"least_angstrom": 3.11, "mean_angstrom": 3.28, "film_atoms": 6, "film_atoms_near_the_least": 6, "near_means_within_angstrom": 0.35}, "Ba–N": {"least_angstrom": 2.47, "mean_angstrom": 2.49, "film_atoms": 6, "film_atoms_near_the_least": 6, "near_means_within_angstrom": 0.35}}, "in_the_top_angstrom_of_a_cell_of_the_bare_face": "2 N and 2 Ga", "area_angstrom2": 113.8, "film_principal_strains": [0.0355, 0.0327], "angle_as_laid_between_film_shortest_in_plane_bond_and_face_shortest_repeat_degrees": 54.8, "k_mesh": [5, 1, 1], "electron_barrier_with_HSE06_edges_eV": 1.01, "ceramic_HSE06_gap_on_its_mesh_eV": 3.25, "barrier_range_over_the_middle_atoms_eV": 0.71, "barrier_definition": "The bulk's HSE06 conduction edge, lined up on the electrostatic potential at the slab's middle atoms, less the slab's r²SCAN+rVV10 Fermi level. The range is the span of those atoms' line-ups. That span is between single sites of a thin, relaxed slab, and isn't the mean's error. In 173 test designs the innermost atoms alone moved the mean by at most about 0.25 eV.", "bulk_HSE06_and_r2SCAN_edges_seconds_on_16_CPUs": 12, "structure_relaxed_by_PET_MAD": {"cell_angstrom": [[0.0, 5.173, 0.0], [-22.006, 0.0, 0.0], [0.0, 0.0, 32.109]], "elements": ["Ga", "Ga", "Ga", "Ga", "Ga", "Ga", "Ga", "Ga", "N", "N", "N", "N", "N", "N", "N", "N", "Ga", "Ga", "Ga", "Ga", "N", "N", "N", "N", "Ga", "Ga", "Ga", "Ga", "N", "N", "N", "N", "Ga", "Ga", "Ga", "Ga", "Ga", "Ga", "Ga", "Ga", "N", "N", "N", "N", "N", "N", "N", "N", "Ga", "Ga", "Ga", "Ga", "Ga", "Ga", "Ga", "Ga", "N", "N", "N", "N", "N", "N", "N", "N", "Ga", "Ga", "Ga", "Ga", "Ga", "Ga", "Ga", "Ga", "N", "N", "N", "N", "N", "N", "N", "N", "Ga", "Ga", "Ga", "Ga", "N", "N", "N", "N", "Ga", "Ga", "Ga", "Ga", "N", "N", "N", "N", "Ba", "Ba", "Ba", "Ba", "Ba", "Ba", "Ba", "Ba", "Ba", "Ba", "Ba", "Ba", "Ba", "Ba", "Ba", "Ba", "Ba", "Ba", "Ba", "Ba", "Ba", "Ba", "Ba", "Ba"], "positions_angstrom": [[-3.49, 5.05, 5.707], [-8.991, 5.05, 5.707], [-14.493, 5.05, 5.707], [-19.994, 5.05, 5.707], [-2.012, 2.463, 5.707], [-7.513, 2.463, 5.707], [-13.014, 2.463, 5.707], [-18.516, 2.463, 5.707], [-3.68, 3.239, 5.5], [-9.181, 3.239, 5.5], [-14.682, 3.239, 5.5], [-20.184, 3.239, 5.5], [-1.822, 0.653, 5.5], [-7.324, 0.653, 5.5], [-12.825, 0.653, 5.5], [-18.327, 0.653, 5.5], [-4.595, 2.587, 7.051], [-10.097, 2.587, 7.051], [-15.598, 2.587, 7.051], [-21.1, 2.587, 7.051], [-4.59, 0.642, 7.08], [-10.091, 0.642, 7.08], [-15.593, 0.642, 7.08], [-21.094, 0.642, 7.08], [-0.906, 0.001, 7.051], [-6.408, 0.001, 7.051], [-11.909, 0.001, 7.051], [-17.41, 0.001, 7.051], [-0.912, 3.228, 7.08], [-6.413, 3.228, 7.08], [-11.914, 3.228, 7.08], [-17.416, 3.228, 7.08], [-3.668, 5.164, 8.689], [-9.169, 5.164, 8.689], [-14.67, 5.164, 8.689], [-20.172, 5.164, 8.689], [-1.834, 2.578, 8.689], [-7.335, 2.578, 8.689], [-12.837, 2.578, 8.689], [-18.338, 2.578, 8.689], [-3.668, 3.215, 8.689], [-9.169, 3.215, 8.689], [-14.67, 3.215, 8.689], [-20.172, 3.215, 8.689], [-1.834, 0.629, 8.689], [-7.335, 0.629, 8.689], [-12.837, 0.629, 8.689], [-18.338, 0.629, 8.689], [-0.936, 5.16, 10.293], [-6.421, 5.159, 10.285], [-11.897, 5.164, 10.256], [-17.421, 5.173, 10.238], [-4.583, 2.572, 10.282], [-10.068, 2.574, 10.291], [-15.588, 2.587, 10.238], [-21.112, 2.577, 10.254], [-0.928, 3.206, 10.286], [-6.426, 3.203, 10.291], [-11.921, 3.214, 10.278], [-17.421, 3.225, 10.295], [-4.577, 0.617, 10.291], [-10.076, 0.621, 10.285], [-15.588, 0.639, 10.295], [-21.089, 0.628, 10.278], [-3.664, -0.018, 11.903], [-9.184, -0.026, 11.905], [-14.624, 0.03, 11.876], [-20.208, -0.004, 11.871], [-1.819, 2.558, 11.908], [-7.341, 2.567, 11.902], [-12.801, 2.582, 11.871], [-18.386, 2.616, 11.875], [-3.647, 3.206, 11.898], [-9.181, 3.198, 11.922], [-14.662, 3.256, 11.885], [-20.179, 3.228, 11.864], [-1.824, 0.61, 11.925], [-7.357, 0.62, 11.901], [-12.832, 0.642, 11.866], [-18.348, 0.67, 11.884], [-4.587, 2.524, 13.441], [-10.094, 2.533, 13.536], [-15.828, 2.522, 13.176], [-21.093, 2.518, 13.416], [-4.613, 0.615, 13.463], [-10.126, 0.604, 13.46], [-15.522, 0.721, 13.505], [-21.058, 0.609, 13.485], [-0.908, 5.116, 13.538], [-6.427, 5.115, 13.457], [-11.913, 5.103, 13.415], [-17.179, 5.105, 13.17], [-0.88, 3.186, 13.464], [-6.394, 3.2, 13.462], [-11.951, 3.195, 13.483], [-17.489, 3.306, 13.505], [-3.957, -0.009, 15.781], [-1.158, 2.541, 15.848], [-9.816, -0.039, 15.838], [-7.033, 2.58, 15.788], [-19.678, -0.19, 15.432], [-13.318, 2.392, 15.442], [-3.769, 2.458, 19.658], [-0.118, -0.144, 19.547], [-10.871, 2.455, 19.557], [-7.207, -0.123, 19.66], [-18.434, 2.42, 19.403], [-14.571, -0.167, 19.415], [-3.67, -0.143, 23.067], [-0.003, 2.444, 23.067], [-11.006, -0.143, 23.067], [-7.338, 2.444, 23.067], [-18.341, -0.143, 23.067], [-14.673, 2.444, 23.067], [-3.67, 2.444, 26.609], [-0.003, -0.143, 26.609], [-11.006, 2.444, 26.609], [-7.338, -0.143, 26.609], [-18.341, 2.444, 26.609], [-14.673, -0.143, 26.609]]}, "structure_relaxed_by_DFT": {"cell_angstrom": [[0.0, 5.173, 0.0], [-22.006, 0.0, 0.0], [0.0, 0.0, 32.109]], "elements": ["Ga", "Ga", "Ga", "Ga", "Ga", "Ga", "Ga", "Ga", "N", "N", "N", "N", "N", "N", "N", "N", "Ga", "Ga", "Ga", "Ga", "N", "N", "N", "N", "Ga", "Ga", "Ga", "Ga", "N", "N", "N", "N", "Ga", "Ga", "Ga", "Ga", "Ga", "Ga", "Ga", "Ga", "N", "N", "N", "N", "N", "N", "N", "N", "Ga", "Ga", "Ga", "Ga", "Ga", "Ga", "Ga", "Ga", "N", "N", "N", "N", "N", "N", "N", "N", "Ga", "Ga", "Ga", "Ga", "Ga", "Ga", "Ga", "Ga", "N", "N", "N", "N", "N", "N", "N", "N", "Ga", "Ga", "Ga", "Ga", "N", "N", "N", "N", "Ga", "Ga", "Ga", "Ga", "N", "N", "N", "N", "Ba", "Ba", "Ba", "Ba", "Ba", "Ba", "Ba", "Ba", "Ba", "Ba", "Ba", "Ba", "Ba", "Ba", "Ba", "Ba", "Ba", "Ba", "Ba", "Ba", "Ba", "Ba", "Ba", "Ba"], "positions_angstrom": [[-3.49, 5.05, 5.707], [-8.991, 5.05, 5.707], [-14.493, 5.05, 5.707], [-19.994, 5.05, 5.707], [-2.012, 2.463, 5.707], [-7.513, 2.463, 5.707], [-13.014, 2.463, 5.707], [-18.516, 2.463, 5.707], [-3.68, 3.239, 5.5], [-9.181, 3.239, 5.5], [-14.682, 3.239, 5.5], [-20.184, 3.239, 5.5], [-1.822, 0.653, 5.5], [-7.324, 0.653, 5.5], [-12.825, 0.653, 5.5], [-18.327, 0.653, 5.5], [-4.595, 2.587, 7.051], [-10.097, 2.587, 7.051], [-15.598, 2.587, 7.051], [-21.1, 2.587, 7.051], [-4.59, 0.642, 7.08], [-10.091, 0.642, 7.08], [-15.593, 0.642, 7.08], [-21.094, 0.642, 7.08], [-0.906, 0.001, 7.051], [-6.408, 0.001, 7.051], [-11.909, 0.001, 7.051], [-17.41, 0.001, 7.051], [-0.912, 3.228, 7.08], [-6.413, 3.228, 7.08], [-11.914, 3.228, 7.08], [-17.416, 3.228, 7.08], [-3.668, 5.164, 8.689], [-9.169, 5.164, 8.689], [-14.67, 5.164, 8.689], [-20.172, 5.164, 8.689], [-1.834, 2.578, 8.689], [-7.335, 2.578, 8.689], [-12.837, 2.578, 8.689], [-18.338, 2.578, 8.689], [-3.668, 3.215, 8.689], [-9.169, 3.215, 8.689], [-14.67, 3.215, 8.689], [-20.172, 3.215, 8.689], [-1.834, 0.629, 8.689], [-7.335, 0.629, 8.689], [-12.837, 0.629, 8.689], [-18.338, 0.629, 8.689], [-0.937, 5.159, 10.301], [-6.422, 5.159, 10.292], [-11.893, 5.163, 10.267], [-17.423, 5.169, 10.238], [-4.585, 2.571, 10.281], [-10.067, 2.574, 10.3], [-15.588, 2.583, 10.237], [-21.116, 2.576, 10.268], [-0.923, 3.211, 10.268], [-6.422, 3.209, 10.268], [-11.917, 3.218, 10.253], [-17.42, 3.222, 10.276], [-4.582, 0.622, 10.267], [-10.081, 0.626, 10.267], [-15.59, 0.636, 10.275], [-21.092, 0.631, 10.253], [-3.66, -0.013, 11.884], [-9.191, -0.018, 11.912], [-14.609, 0.02, 11.869], [-20.231, -0.006, 11.866], [-1.807, 2.564, 11.916], [-7.347, 2.573, 11.885], [-12.782, 2.582, 11.864], [-18.403, 2.606, 11.869], [-3.638, 3.212, 11.862], [-9.183, 3.206, 11.905], [-14.658, 3.246, 11.858], [-20.186, 3.227, 11.849], [-1.823, 0.616, 11.906], [-7.362, 0.626, 11.87], [-12.825, 0.642, 11.847], [-18.354, 0.66, 11.858], [-4.59, 2.538, 13.401], [-10.095, 2.559, 13.562], [-15.84, 2.496, 13.132], [-21.054, 2.556, 13.489], [-4.625, 0.632, 13.409], [-10.123, 0.62, 13.445], [-15.53, 0.704, 13.47], [-21.069, 0.617, 13.446], [-0.914, 5.143, 13.57], [-6.462, 5.147, 13.478], [-11.948, 5.14, 13.477], [-17.171, 5.083, 13.131], [-0.884, 3.2, 13.453], [-6.383, 3.222, 13.411], [-11.945, 3.206, 13.445], [-17.48, 3.291, 13.469], [-3.919, 0.017, 15.696], [-1.042, 2.609, 15.876], [-9.899, 0.027, 15.854], [-7.07, 2.613, 15.712], [-19.611, -0.067, 15.371], [-13.388, 2.514, 15.375], [-3.744, 2.503, 19.572], [-0.071, -0.086, 19.52], [-10.927, 2.5, 19.517], [-7.25, -0.083, 19.585], [-18.41, 2.484, 19.339], [-14.601, -0.103, 19.341], [-3.668, -0.118, 23.009], [-0.001, 2.469, 23.009], [-11.004, -0.118, 23.009], [-7.336, 2.469, 23.009], [-18.339, -0.118, 23.009], [-14.671, 2.469, 23.009], [-3.668, 2.469, 26.551], [-0.001, -0.118, 26.551], [-11.004, 2.469, 26.551], [-7.336, -0.118, 26.551], [-18.339, 2.469, 26.551], [-14.671, -0.118, 26.551]]}, "work_of_adhesion_is_capped": "The calculated work to part is larger than the metal's own work of cohesion, so the work of adhesion is the latter. The work to part is the interface's, and a margin of under about 0.1 J/m² doesn't settle which would break first.", "notes_on_the_results": {"warnings": ["The first layer's atoms have moved sideways against one another by 1.0 Å in rms, so that layer has turned or rearranged under the rest of the film, and the results are for that structure. In PET-MAD this placing takes 1.33 J/m² to part, against a median of 1.29 for all 16.", "By PET-MAD's energies of known phases, these two would react, by 0.33 eV an atom. This is their contact before any new phase has grown."]}, "run_times": ["search of a film's placings with PET-MAD (120 atoms): 143 s on 16 vCPUs (AMD EPYC).", "r²SCAN+rVV10 relaxation of a slab, 5 runs (24 to 120 atoms): 50 to 605 s each on 16 vCPUs (AMD EPYC, Intel Xeon).", "r²SCAN+rVV10 levels of a slab (120 atoms): 53 s on 16 vCPUs (AMD EPYC)."]}